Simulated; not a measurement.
{"formula": "CoBPO4(OH)2", "space_group": "P3_121", "property": "Bader charges", "method": {"name": "r²SCAN+U (U = 2.3 eV on Co), with Bader's analysis of the density", "program": "our DFT code", "known_error": "In our tests on over 100 crystals, our DFT code's and VASP's mean charges of an element differed by 0.01 e in the median, and by about 0.3 e at most, in perchlorates, where our DFT code's match a calculation with all the electrons."}, "notes": ["Sites are numbered by element in the order of the structure's list, and are given only where an element's atoms differ by 0.05 e or more.", "A Bader charge is not an oxidation state: in a salt it's usually smaller, and in an alloy it also counts how the atoms share the space.", "Our own script averages the atoms' charges, and gives any maximum of the density on a bond between two like atoms of a non-metal or metalloid to those atoms.", "The remaining notes are on the crystal's structure and ground state.", "In our tests on oxides, the gap in r²SCAN with a U missed measured ones by 0.5 eV on average, and was about as often too wide as too narrow.", "r²SCAN+U can choose the wrong magnetic order, or give one to a crystal that really has none."], "caution": "The crystal's structure or ground state is in some doubt; see the notes after the results.", "values": {"mean_charges_e": {"Co": 1.5, "H": 0.62, "B": 2.46, "P": 3.89, "O": -1.52}, "charges_of_unlike_sites_e": {"O1": -1.53, "O2": -1.61, "O3": -1.53, "O4": -1.4, "O5": -1.43, "O6": -1.6}, "mean_basin_volumes_Å3": {"Co": 9.5, "H": 2.0, "B": 1.2, "P": 2.8, "O": 14.2}}, "structure": {"cell": {"a": 7.467, "c": 12.713}, "sites": [["Co", "3a", 0.1346, 0, "1/3"], ["Co", "3b", 0.2387, 0, "5/6"], ["H", "6c", 0.1074, 0.6437, 0.333], ["H", "6c", 0.2699, 0.5669, 0.0776], ["B", "6c", 0.2586, 0.5675, 0.5421], ["P", "6c", 0.0691, 0.3202, 0.9046], ["O", "6c", 0.0247, 0.2158, 0.3302], ["O", "6c", 0.0765, 0.4732, 0.4716], ["O", "6c", 0.0901, 0.8823, 0.4865], ["O", "6c", 0.1682, 0.7554, 0.2826], ["O", "6c", 0.2142, 0.5513, 0.1483], ["O", "6c", 0.2467, 0.7295, 0.607]], "relaxed_in": "r²SCAN+U (U = 2.3 eV on Co)", "starting_structure": "a calculated one from the Materials Project"}, "ground_state": {"method": "r²SCAN+U", "program": "our DFT code", "energy_above_hull_meV_per_atom": 0, "magnetic_order": "ferromagnetic", "kind_of_order_is_decided_in_this_method": false}, "notes_on_the_results": {"notes": ["The remaining notes are on the crystal's structure and ground state.", "The magnetic order is undecided, since the lowest states are too close to rank with confidence."]}, "run_times": {"this_property": ["Our DFT code, r²SCAN+U single point with Bader charges (66 atoms, 72 k-points, spin-polarised): 2.2 min on 16 vCPUs (AMD EPYC)."]}}